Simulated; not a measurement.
{"formula": "C13H8O3S", "space_group": "C2/c", "property": "electric field gradients and quadrupole couplings", "method": {"name": "r²SCAN+rVV10", "program": "dft", "known_error": "In our tests on 74 crystals, 83 quadrupole couplings of various elements lay typically 10% from the measured ones, and within 25% four times in five, though small ones can be far off."}, "notes": ["The gradients are for atoms at rest. Vzz is the tensor's principal value of largest size. A coupling is the size of eQVzz/h, for the isotope's tabulated quadrupole moment Q (Stone, IAEA, INDC(NDS)-0833, 2021). A site's number counts its element's sites in the structure's order.", "Our tests had no ²H. Where water or a CH₃, NH₃ or NH₄ group turns, a measured coupling is an average, and can be far smaller.", "The remaining notes are on the crystal's structure and ground state.", "In a crystal of molecules, the gap in r²SCAN+rVV10 was typically 35 to 45% narrower than by G₀W₀ in our tests."], "structure": {"cell": {"a": 9.659, "b": 12.862, "c": 8.049, "beta": 105.42}, "sites": [["C", "4e", 0, 0.0485, 0.25], ["C", "8f", 0.1146, 0.0092, 0.6971], ["C", "8f", 0.1278, 0.1176, 0.7015], ["C", "8f", 0.1548, 0.3918, 0.3887], ["C", "8f", 0.1679, 0.5003, 0.8979], ["C", "8f", 0.2185, 0.0484, 0.1449], ["C", "8f", 0.2427, 0.167, 0.6613], ["H", "8f", 0.0661, 0.3525, 0.4209], ["H", "8f", 0.0896, 0.4532, 0.938], ["H", "8f", 0.2069, 0.132, 0.1357], ["H", "8f", 0.2528, 0.2508, 0.6681], ["O", "4e", 0, 0.1436, 0.25], ["O", "8f", 0.0676, 0.2602, 0.9031], ["S", "4e", 0, 0.7988, 0.25]], "relaxed_in": "r²SCAN+rVV10", "starting_structure": "a measured one from the Crystallography Open Database"}, "values": {"sites": {"C1": {"Vzz_1e21_V_per_m2": 4.38, "asymmetry": 0.1}, "C2": {"Vzz_1e21_V_per_m2": 2.24, "asymmetry": 0.36}, "C3": {"Vzz_1e21_V_per_m2": -2.12, "asymmetry": 0.3}, "C4": {"Vzz_1e21_V_per_m2": 3.62, "asymmetry": 0.08}, "C5": {"Vzz_1e21_V_per_m2": 3.44, "asymmetry": 0.01}, "C6": {"Vzz_1e21_V_per_m2": 3.57, "asymmetry": 0.22}, "C7": {"Vzz_1e21_V_per_m2": 3.06, "asymmetry": 0.24}, "H1": {"Vzz_1e21_V_per_m2": 2.76, "asymmetry": 0.05, "isotope": "2H", "quadrupole_coupling_size_MHz": 0.191, "highest_NQR_line_MHz": 0.145}, "H2": {"Vzz_1e21_V_per_m2": 2.87, "asymmetry": 0.04, "isotope": "2H", "quadrupole_coupling_size_MHz": 0.198, "highest_NQR_line_MHz": 0.151}, "H3": {"Vzz_1e21_V_per_m2": 2.82, "asymmetry": 0.02, "isotope": "2H", "quadrupole_coupling_size_MHz": 0.195, "highest_NQR_line_MHz": 0.147}, "H4": {"Vzz_1e21_V_per_m2": 2.84, "asymmetry": 0.06, "isotope": "2H", "quadrupole_coupling_size_MHz": 0.197, "highest_NQR_line_MHz": 0.151}, "O1": {"Vzz_1e21_V_per_m2": -18.3, "asymmetry": 0.27, "Vzz_axis": "at 90° to its shortest bond (to C)", "isotope": "17O", "quadrupole_coupling_size_MHz": 11.3, "highest_NQR_line_MHz": 3.35}, "O2": {"Vzz_1e21_V_per_m2": 11.9, "asymmetry": 0.08, "Vzz_axis": "towards a neighbouring S", "isotope": "17O", "quadrupole_coupling_size_MHz": 7.37, "highest_NQR_line_MHz": 2.21}, "S": {"Vzz_1e21_V_per_m2": -0.93, "asymmetry": 0.44, "isotope": "33S", "quadrupole_coupling_size_MHz": 1.56, "highest_NQR_line_MHz": 0.803}}}, "ground_state": {"method": "r²SCAN+rVV10", "program": "dft", "energy_above_hull_meV_per_atom": 260, "magnetic_order": "none"}, "notes_on_the_results": {"notes": ["By Löwdin's projections, O1's p orbital along the axis of Vzz holds 1.85 electrons, and the two across it 1.43 each on average; O2's p orbital along the axis of Vzz holds 1.45 electrons, and the two across it 1.75 each on average. These counts move charge from anions to cations, so they compare only between sites with like neighbours, and to about 0.03 electron. In our tests such counts followed large changes of a gradient, but not always those of about 10%.", "The remaining notes are on the crystal's structure and ground state.", "Its volume ends 5% smaller than in the measured structure from which it began. The calculation leaves out thermal and zero-point expansion."]}, "run_times": {"this_property": ["r²SCAN+rVV10 single point with electric field gradients (50 atoms, 84 k-points): 15 s on 16 vCPUs (AMD EPYC).", "r²SCAN+rVV10 single point (50 atoms, 84 k-points): 20 s on 16 vCPUs (AMD EPYC).", "Together these used 9.3 vCPU-minutes."]}}